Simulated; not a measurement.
{"formula": "SiH2Cl6", "space_group": "C2/c", "property": "refractive index and optical absorption", "method": {"name": "r²SCAN+rVV10 by independent particles, moved to HSE06's gap, without excitons, local fields, phonons or spin–orbit coupling", "program": "dft", "known_error": "In our tests on three crystals of molecules or rare-gas atoms the refractive index was 6 to 9% too high, partly because their relaxed cells are denser than the measured ones."}, "notes": ["The onsets rest on HSE06's gap, which is too narrow in such crystals, and leave out excitons, which lower a real edge and so take back much of that error, or reverse it. In our two tests, that gap lay 0.3 and 0.4 eV above the measured edge of absorption.", "The remaining notes are on the crystal's structure and ground state.", "In a crystal of molecules, the gap in r²SCAN+rVV10 was typically 35 to 45% narrower than by G₀W₀ in our tests."], "values": {"refractive_index_at_long_wavelengths": 1.63, "electronic_permittivity": 2.66, "refractive_index_at_589_nm": 1.65, "refractive_index_at_589_nm_by_polarisation": {"perpendicular to the bc plane": 1.62, "along b": 1.66, "along c": 1.67}, "birefringence_at_long_wavelengths": 0.051, "birefringence_at_589_nm": 0.053, "abbe_number": 53, "onset_of_direct_absorption_at_1_per_μm_eV": 7.23, "onset_above_band_gap_eV": 0.2, "onset_of_direct_absorption_at_10_per_μm_eV": 7.63, "direct_absorption_at_589_nm_per_μm": 0, "efficiency_of_an_ideal_solar_cell_0.5_μm_thick_by_direct_absorption_percent": 0.0}, "structure": {"cell": {"a": 11.944, "b": 15.023, "c": 5.279, "beta": 116.77}, "sites": [["Si", "4e", 0, 0.1761, 0.25], ["H", "8f", 0.143, 0.4799, 0.289], ["Cl", "8f", 0.1088, 0.0978, 0.1394], ["Cl", "8f", 0.1106, 0.2533, 0.5825], ["Cl", "8f", 0.1416, 0.4239, 0.0979]], "relaxed_in": "r²SCAN+rVV10", "starting_structure": "a calculated one from the Alexandria database"}, "ground_state": {"method": "r²SCAN+rVV10", "program": "dft", "energy_above_hull_meV_per_atom": 8, "magnetic_order": "none"}, "notes_on_the_results": {"notes": ["Every transition is moved up by 0.91 eV, which makes the least direct gap 7.06 eV, as in HSE06. The band gap in HSE06 is 7.02 eV, and without phonons nothing is absorbed between the two.", "The transition across r²SCAN+rVV10's least direct gap, at Γ, is weak: its Kane energy 2|p|²/m is 0.47 eV, as a mean over polarisations. The first transition at that point whose mean Kane energy is 1 eV or more lies 0.29 eV higher.", "Some polarisation reaches 1 per μm at 7.11 eV, and at 7.35 eV all of them do, a spread of 0.24 eV. The first polarisation lies at 45° from a and the last at 6° from c, 77° apart.", "Up to 14 eV, the mean ε₂, smoothed by 0.1 eV, has peaks of 3.8 at 9.1 eV, 5.2 at 10.9 eV and 5.4 at 11.9 eV."]}, "run_times": {"this_property": ["HSE06 single point with band energies (18 atoms, 18 k-points, bands at 6 k-points): 20 s on 16 vCPUs (Intel Xeon).", "r²SCAN+rVV10 single point with independent-particle optics (18 atoms, 54 k-points, 133 bands, k·p interpolation between the k-points): 33 s on 16 vCPUs (Intel Xeon).", "r²SCAN+rVV10 single point with independent-particle optics (18 atoms, 54 k-points, 1 k-point for the optics, 50 empty bands): 17 s on 16 vCPUs (Intel Xeon).", "Together these used 19 vCPU-minutes."]}}